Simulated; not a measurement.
{"material": "ZrO2 with Tm on 6.25% of the cation sites and compensating vacancies on 1.56% of the O sites, stress-free", "series": ["ZrO2 with 2 X on cation sites and 1 anion vacancy, in a cell of 32 formula units, stress-free: the element X changes", "Fluorite oxides with 2 Tm on cation sites and 1 anion vacancy, in a cell of 32 formula units, stress-free: the host changes", "ZrO2 with 2n Tm on cation sites and n anion vacancies, in a cell of 32 formula units, stress-free: the number n changes"], "method": "Plane-wave PAW DFT in our DFT code, with static nuclei, in a neutral periodic cell of 32 formula units, Zr30Tm2O63. Structures were searched with the learned potential PET-MAD, which also proposed the steps, and relaxed on r²SCAN+rVV10's forces at the k-point (¼, ¼, ¼). Values in r²SCAN, PBEsol and LDA are each relaxed again in that functional, on its own lattice, and HSE06's are single points on the r²SCAN+rVV10 structures. Energies, gaps and charges are taken on four k-points that include Γ, after a search for lower electronic states, which also tries spin in the main method, and in the others if the gap is narrow. A gap is between the last filled and the first empty level there, a defect's included. The smooth cutoff is centred at 570 eV, or 510 eV in HSE06. The cell's edges are free and its angles held. The polar phase's long axis is a, its polar and spacer layers alternate along b, and its polar axis is c. Space groups are those of the pure oxides. The starting state was tested for a plateau by relaxing its atoms further, towards 0.001 eV/Å, and then its cell if they moved, and any fall of over 0.5 meV per formula unit was kept. The reversed states and any minimum on a route weren't tested so. The cations are in one fixed quasi-random arrangement. The 4f shell of Tm is held in the core. Coordinations are Hoppe's effective ones, with their weighted bond lengths. The dopants' and vacancies' sites aren't searched again in the reversed state, so it can differ in energy. Uniform reversal is a climbing elastic band on which the rows of anions along c are held in step, as is the ions' net shift along a and b. The atoms are otherwise free. A barrier is its top over the starting state. That top wasn't tested for a second unstable direction, so a lower way may lie beside it. The polarisation is half the charge that a reversal moves along c, by Berry phases. Those phases, and the images' and the reversed state's energies, are at (¼, ¼, ¼). The steepest slope is the field along c at which the band's own path would run downhill throughout. Nothing is relaxed in a field, so it only estimates the intrinsic coercive field. Real films switch by nuclei and moving walls, at lower fields. The free path holds no atoms, and its barrier depends on the cell's size. It was searched with PET-MAD, on which its way between the saddles rests. The other methods have only the saddle that is highest in the main one.", "known_errors": ["The checks against measurements give mean differences, for r²SCAN+rVV10 unless another method is named. Our marks were set beforehand. A value's is in brackets, and changes between compositions or stresses have to be within 50% of their size, with 80% going the right way.", "The polarisation by the tetragonal route, against spontaneous ones inferred from Y-doped HfO2 films: 12% off on 3 values (mark 20%). This met our marks.", "That polarisation, against √3 times the remanent one of (111) HfO2 films with Ce, Y or Zr: 2.1 times as large on 5 values (mark 20%); the changes are 46% off; 2 of 2 go the right way. This missed our marks. A remanent value counts only the part of a film that is polar and switches.", "The steepest slope of a uniform reversal's energy against its polarisation, on the route where it's least, against the coercive fields along c of (111) HfO2 films with Ce, Y or Zr: 7.7 times as large on 5 values (mark 50%). This missed our marks. Films switch by nuclei and moving walls.", "Barriers have no measured values. Other dopants weren't checked, nor the effects of vacancies or strain.", "VASP's r²SCAN+rVV10 differs by 4% on 22 barriers (of 74 meV per formula unit on average).", "In undoped crystals, on 24 barriers (of 106 meV per formula unit on average), the differences from the RPA are 5% for r²SCAN+rVV10, 7% for r²SCAN, 5% for PBEsol, 9% for LDA and 12% for HSE06.", "The free path is searched twice, the second time harder, and the lower sound one is kept. ", "Our DFT code warns that the Berry phases' mesh is coarse, but 2×2×4 k-points changed 15 polarisations by 0.3% at most.", "Another quasi-random arrangement of the dopants changed 48 uniform barriers by 11% on average, and 37 meV per formula unit at most."], "starting_state": {"r²SCAN+rVV10": {"a_b_c_A": [5.278, 5.074, 5.108], "volume_per_cation_site_A3": 34.2, "by_element": {"Tm": {"coordination": 6.4, "bond_A": 2.241, "bader_charge_e": 2.2}, "Zr": {"coordination": 6.6, "bond_A": 2.144, "bader_charge_e": 2.69}, "O": {"coordination": 3.4, "bond_A": 2.147, "bader_charge_e": -1.35}}, "mean_anion_shifts_from_fluorite_A": {"tetragonal_along_a": 0.345, "polar_along_c": 0.27, "antipolar_along_c": 0.263}}, "gap_eV": {"r²SCAN+rVV10": 3.73, "HSE06": 4.84}}, "uniform_reversal": {"by the tetragonal structure": {"motion": "The threefold oxygens go back through their fluorite sites, and the same layers end polar.", "barrier_meV_per_formula_unit": {"r²SCAN+rVV10": 30.0, "r²SCAN": 30.1, "HSE06": 30.3}, "polarisation_uC_per_cm2": {"r²SCAN+rVV10": 48.5, "r²SCAN": 46.7, "PBEsol": 49.3, "LDA": 50.8}, "steepest_slope_as_a_field_there_and_back_MV_per_cm": {"r²SCAN+rVV10": [7.6, 6.2], "r²SCAN": [7.6, 6.2], "PBEsol": [7.5, 6.3], "LDA": [8.7, 8.2]}, "reversed_state's_energy_meV_per_formula_unit": {"r²SCAN+rVV10": 11.1, "r²SCAN": 11.0, "PBEsol": 10.4, "LDA": 9.9}, "r²SCAN+rVV10": {"tetragonal_minimum": "yes", "anions'_mean_travel_against_the_cations_A": 0.533, "effective_charge_of_an_anion_over_that_travel_e": -1.97, "images": {"charge_switched_uC_per_cm2": [0.0, 6.2, 12.5, 18.3, 23.6, 35.0, 47.3, 58.5, 67.2, 74.8, 83.4, 90.5, 97.0], "energy_meV_per_formula_unit": [0.0, 4.6, 14.4, 22.0, 24.3, 16.1, 7.2, 14.9, 25.7, 30.0, 24.6, 15.4, 11.1], "largest_force_left_eV_per_A": 0.05}}, "top": {"r²SCAN+rVV10": {"a_b_c_A": [5.24, 5.102, 5.111], "volume_per_cation_site_A3": 34.17, "by_element": {"Tm": {"coordination": 6.7, "bond_A": 2.247, "bader_charge_e": 2.21}, "Zr": {"coordination": 6.4, "bond_A": 2.139, "bader_charge_e": 2.69}, "O": {"coordination": 3.3, "bond_A": 2.145, "bader_charge_e": -1.35}}, "mean_anion_shifts_from_fluorite_A": {"tetragonal_along_a": 0.291, "polar_along_c": -0.134, "antipolar_along_c": -0.107}}, "gap_eV": {"r²SCAN+rVV10": 4.11, "HSE06": 5.21}}}, "with the layers changing roles": {"motion": "The spacer layers turn polar as the polar ones turn into spacers. Halfway is the Pbcn structure, or the tetragonal one where the antipolar shift vanishes.", "barrier_meV_per_formula_unit": {"r²SCAN+rVV10": 33.1, "r²SCAN": 32.8, "PBEsol": 33.0, "HSE06": 32.9}, "polarisation_uC_per_cm2": {"r²SCAN+rVV10": 48.1, "r²SCAN": 46.1, "PBEsol": 48.7, "LDA": 50.4}, "steepest_slope_as_a_field_there_and_back_MV_per_cm": {"r²SCAN+rVV10": [7.1, 6.3], "r²SCAN": [7.0, 6.3], "PBEsol": [7.3, 6.1], "LDA": [9.3, 7.5]}, "reversed_state's_energy_meV_per_formula_unit": {"r²SCAN+rVV10": 14.7, "r²SCAN": 14.2, "PBEsol": 15.2, "LDA": 16.1}, "antipolar_shift_near_halfway_A": {"r²SCAN+rVV10": 0.01, "r²SCAN": 0.01, "PBEsol": 0.01, "LDA": 0.01}, "r²SCAN+rVV10": {"anions'_mean_travel_against_the_cations_A": 0.529, "effective_charge_of_an_anion_over_that_travel_e": -1.97, "images": {"charge_switched_uC_per_cm2": [0.0, 4.9, 10.3, 15.9, 22.0, 29.0, 36.5, 46.4, 57.9, 66.1, 74.3, 79.3, 85.1, 90.6, 96.1], "energy_meV_per_formula_unit": [0.0, 3.5, 10.6, 18.9, 24.6, 24.3, 17.9, 11.0, 16.8, 27.6, 33.1, 31.4, 25.0, 17.9, 14.7], "largest_force_left_eV_per_A": 0.07}}, "top": {"r²SCAN+rVV10": {"a_b_c_A": [5.246, 5.106, 5.108], "volume_per_cation_site_A3": 34.2, "by_element": {"Tm": {"coordination": 6.6, "bond_A": 2.251, "bader_charge_e": 2.21}, "Zr": {"coordination": 6.3, "bond_A": 2.138, "bader_charge_e": 2.69}, "O": {"coordination": 3.3, "bond_A": 2.144, "bader_charge_e": -1.35}}, "mean_anion_shifts_from_fluorite_A": {"tetragonal_along_a": 0.294, "polar_along_c": -0.131, "antipolar_along_c": 0.116}}, "gap_eV": {"r²SCAN+rVV10": 4.06, "HSE06": 5.17}}}, "across the cation planes": {"motion": "The threefold oxygens go on through a plane of cations, by the Pbcm structure. That moves charge the opposite way to the other two routes.", "barrier_meV_per_formula_unit": {"r²SCAN+rVV10": 134.1, "r²SCAN": 146.0, "PBEsol": 137.7, "LDA": 135.3, "HSE06": 166.3}, "polarisation_uC_per_cm2": {"r²SCAN+rVV10": 66.5, "r²SCAN": 67.7, "PBEsol": 66.3, "LDA": 66.6}, "steepest_slope_as_a_field_there_and_back_MV_per_cm": {"r²SCAN+rVV10": [15.3, 14.0], "r²SCAN": [16.2, 15.1], "PBEsol": [15.8, 14.7], "LDA": [16.2, 14.8]}, "reversed_state's_energy_meV_per_formula_unit": {"r²SCAN+rVV10": 2.1, "r²SCAN": 2.3, "PBEsol": 2.1, "LDA": 1.9}, "r²SCAN+rVV10": {"anions'_mean_travel_against_the_cations_A": 0.717, "effective_charge_of_an_anion_over_that_travel_e": -2.01, "images": {"charge_switched_uC_per_cm2": [0.0, 8.1, 18.8, 32.2, 48.3, 66.3, 84.0, 100.3, 114.3, 125.0, 132.9], "energy_meV_per_formula_unit": [0.0, 7.5, 34.3, 77.4, 117.0, 134.0, 116.6, 75.2, 33.9, 9.1, 2.1], "largest_force_left_eV_per_A": 0.06}}, "top": {"r²SCAN+rVV10": {"a_b_c_A": [5.311, 5.02, 5.007], "volume_per_cation_site_A3": 33.37, "by_element": {"Tm": {"coordination": 6.2, "bond_A": 2.248, "bader_charge_e": 2.2}, "Zr": {"coordination": 6.1, "bond_A": 2.125, "bader_charge_e": 2.67}, "O": {"coordination": 3.1, "bond_A": 2.118, "bader_charge_e": -1.34}}, "mean_anion_shifts_from_fluorite_A": {"tetragonal_along_a": 0.361, "polar_along_c": 0.616, "antipolar_along_c": 0.616}}, "gap_eV": {"r²SCAN+rVV10": 3.53, "HSE06": 4.58}}}}, "easiest_uniform_route": {"r²SCAN+rVV10": "by the tetragonal structure", "r²SCAN": "by the tetragonal structure", "PBEsol": "by the tetragonal structure", "HSE06": "by the tetragonal structure"}, "lowest_free_path_found": {"search": "PET-MAD relaxed 14 paths, towards 3 reversed states. The one that was kept, by its r²SCAN+rVV10 top, began as the route by the tetragonal structure, taken as a moving front. It has 2 high summits in PET-MAD, of which r²SCAN+rVV10 refined 1.", "barrier_meV_per_formula_unit": {"r²SCAN+rVV10": 26.8, "r²SCAN": 27.3, "PBEsol": 26.5, "LDA": 21.7, "HSE06": 27.3}, "r²SCAN+rVV10": {"barrier_eV_per_cell": 0.86, "barrier_over_the_lowest_uniform_one": 0.89, "rows_of_oxygen_at_the_top": {"under a fifth of the way": 0, "on their way": 6, "over four fifths of the way": 2}}, "top": {"r²SCAN+rVV10": {"a_b_c_A": [5.239, 5.101, 5.112], "volume_per_cation_site_A3": 34.15, "by_element": {"Tm": {"coordination": 6.7, "bond_A": 2.252, "bader_charge_e": 2.21}, "Zr": {"coordination": 6.4, "bond_A": 2.14, "bader_charge_e": 2.69}, "O": {"coordination": 3.3, "bond_A": 2.146, "bader_charge_e": -1.35}}, "mean_anion_shifts_from_fluorite_A": {"tetragonal_along_a": 0.292, "polar_along_c": -0.139, "antipolar_along_c": -0.111}}, "gap_eV": {"r²SCAN+rVV10": 4.18, "HSE06": 5.28}}}, "changes": {"from": "ZrO2, stress-free", "the barrier to uniform reversal by the tetragonal structure, in meV per formula unit": {"r²SCAN+rVV10": -12.2, "r²SCAN": -10.7, "PBEsol": -11.7, "HSE06": -10.8, "methods_agree_on_the_sign": "yes"}, "the barrier to uniform reversal with the layers changing roles, in meV per formula unit": "Not compared, as the two cases' bands pass by different structures halfway.", "the barrier to uniform reversal across the cation planes, in meV per formula unit": {"r²SCAN+rVV10": 5.0, "r²SCAN": 3.6, "PBEsol": 2.9, "LDA": 4.6, "HSE06": 2.5, "methods_agree_on_the_sign": "yes"}, "the barrier on the lowest free path found, in meV per formula unit": {"r²SCAN+rVV10": -15.4, "r²SCAN": -13.5, "PBEsol": -15.1, "LDA": -16.6, "HSE06": -13.6, "methods_agree_on_the_sign": "yes", "note": "The two paths differ in kind, as only one has its rows in step at its top."}, "the polarisation that reverses by the tetragonal structure, in μC/cm²": {"r²SCAN+rVV10": -5.2, "r²SCAN": -5.0, "PBEsol": -5.2, "LDA": -5.6, "methods_agree_on_the_sign": "yes"}, "the polarisation that reverses across the cation planes, in μC/cm²": {"r²SCAN+rVV10": 0.0, "r²SCAN": -0.1, "PBEsol": 0.1, "LDA": 0.5, "methods_agree_on_the_sign": "too close to tell"}}, "r²SCAN+rVV10_structure_at_the_top_by_the_tetragonal_structure": {"cell_A": [[10.481, 0.0, 0.0], [0.0, 10.205, 0.0], [0.0, 0.0, 10.222]], "fractional_positions": {"Tm": "0.9894 0.0065 0.0265; 0.2501 0.5089 0.2813", "Zr": "0.9911 0.0059 0.5289; 0.0150 0.2462 0.2774; 0.0026 0.2527 0.7761; 0.9945 0.5082 0.0297; 0.9919 0.5031 0.5247; 0.0117 0.7512 0.2735; 0.0062 0.7464 0.7778; 0.2559 0.0027 0.2751; 0.2552 0.0000 0.7718; 0.2348 0.2357 0.0102; 0.2402 0.2444 0.5285; 0.2569 0.5065 0.7791; 0.2417 0.7503 0.0251; 0.2402 0.7421 0.5279; 0.4924 0.0043 0.0253; 0.4898 0.0037 0.5261; 0.5123 0.2406 0.2831; 0.5015 0.2495 0.7785; 0.5107 0.5109 0.0152; 0.4919 0.5041 0.5236; 0.5091 0.7422 0.2755; 0.5042 0.7515 0.7721; 0.7634 0.0077 0.2820; 0.7575 0.0066 0.7768; 0.7376 0.2467 0.0316; 0.7406 0.2444 0.5318; 0.7612 0.5052 0.2776; 0.7604 0.5087 0.7771; 0.7432 0.7549 0.0253; 0.7421 0.7457 0.5249", "O": "0.1441 0.1225 0.1492; 0.1071 0.1105 0.3958; 0.1420 0.1121 0.6452; 0.1103 0.1247 0.8936; 0.1118 0.3701 0.1313; 0.1589 0.3538 0.3879; 0.0829 0.3573 0.6270; 0.1576 0.3637 0.8754; 0.1415 0.6245 0.1411; 0.1048 0.6196 0.4004; 0.1441 0.6109 0.6479; 0.1075 0.6171 0.8959; 0.0969 0.8638 0.1358; 0.1718 0.8577 0.3788; 0.0842 0.8573 0.6269; 0.1592 0.8612 0.8777; 0.3907 0.1536 0.1428; 0.3574 0.1338 0.4002; 0.3929 0.1314 0.6511; 0.3542 0.1250 0.8950; 0.4156 0.3902 0.3682; 0.3376 0.3861 0.6339; 0.3990 0.3777 0.9068; 0.3986 0.6139 0.1477; 0.3635 0.6429 0.4057; 0.3941 0.6290 0.6527; 0.3601 0.6316 0.8996; 0.3380 0.8962 0.1221; 0.4220 0.8984 0.3664; 0.3375 0.8868 0.6251; 0.4090 0.8884 0.8755; 0.6404 0.1118 0.1515; 0.6117 0.1112 0.4039; 0.6397 0.1176 0.6532; 0.6010 0.1283 0.9029; 0.5750 0.3604 0.1312; 0.6690 0.3547 0.3774; 0.5829 0.3586 0.6295; 0.6545 0.3759 0.8861; 0.6511 0.6160 0.1426; 0.6078 0.6095 0.3935; 0.6439 0.6137 0.6434; 0.6108 0.6275 0.8913; 0.5796 0.8532 0.1221; 0.6685 0.8529 0.3712; 0.5850 0.8587 0.6250; 0.6555 0.8734 0.8829; 0.8860 0.1467 0.1552; 0.8602 0.1384 0.4046; 0.8924 0.1356 0.6509; 0.8490 0.1425 0.8971; 0.8368 0.3973 0.1205; 0.9179 0.3968 0.3691; 0.8350 0.3918 0.6271; 0.9131 0.3972 0.8752; 0.8974 0.6368 0.1510; 0.8561 0.6351 0.4007; 0.8940 0.6355 0.6495; 0.8575 0.6363 0.9016; 0.8330 0.8920 0.1306; 0.9199 0.8970 0.3727; 0.8303 0.8978 0.6175; 0.9045 0.8883 0.8671"}}, "run_times": ["tighter r²SCAN+rVV10 relaxations of the phases in our DFT code, 12 runs (95 atoms): 51 to 83 s each on 8 vCPUs (AMD EPYC 9755).", "one route's r²SCAN+rVV10 relaxations and elastic bands in our DFT code, with starts and steps from PET-MAD, 3 runs (95 atoms): 887 to 2,040 s each on 8 vCPUs (AMD EPYC 9755).", "a search for paths with PET-MAD, and its r²SCAN+rVV10 saddles in our DFT code, 2 runs (95 atoms): 958 to 1,499 s each on 16 vCPUs (Intel Xeon 6975P-C).", "r²SCAN+rVV10 single points in our DFT code, with a search for lower electronic states and Bader charges (95 atoms): 1,486 s on 8 vCPUs (AMD EPYC 9755).", "the phases, bands and saddle relaxed again in r²SCAN, in our DFT code, with steps from PET-MAD (95 atoms): 1,729 s on 8 vCPUs (AMD EPYC 9755).", "tighter r²SCAN relaxations of the phases in our DFT code (95 atoms): 234 s on 8 vCPUs (AMD EPYC 9755).", "r²SCAN single points in our DFT code, with a search for lower electronic states (95 atoms): 764 s on 8 vCPUs (AMD EPYC 9755).", "the phases, bands and saddle relaxed again in PBEsol, in our DFT code, with steps from PET-MAD (95 atoms): 1,109 s on 8 vCPUs (AMD EPYC 9755).", "tighter PBEsol relaxations of the phases in our DFT code (95 atoms): 180 s on 8 vCPUs (AMD EPYC 9755).", "PBEsol single points in our DFT code, with a search for lower electronic states (95 atoms): 538 s on 8 vCPUs (AMD EPYC 9755).", "the phases, bands and saddle relaxed again in LDA, in our DFT code, with steps from PET-MAD (95 atoms): 1,989 s on 8 vCPUs (AMD EPYC 9755).", "tighter LDA relaxations of the phases in our DFT code (95 atoms): 145 s on 8 vCPUs (AMD EPYC 9755).", "LDA single points in our DFT code, with a search for lower electronic states (95 atoms): 530 s on 8 vCPUs (AMD EPYC 9755).", "HSE06 single points in our DFT code, with a search for lower electronic states (95 atoms): 60 s on one H100.", "r²SCAN+rVV10 single points in our DFT code, with a search for lower electronic states and Berry phases (95 atoms): 1,778 s on 8 vCPUs (AMD EPYC 9755).", "r²SCAN single points in our DFT code, with a search for lower electronic states and Berry phases (95 atoms): 1,705 s on 8 vCPUs (AMD EPYC 9755).", "PBEsol single points in our DFT code, with a search for lower electronic states and Berry phases (95 atoms): 1,366 s on 8 vCPUs (AMD EPYC 9755).", "LDA single points in our DFT code, with a search for lower electronic states and Berry phases (95 atoms): 1,074 s on 8 vCPUs (AMD EPYC 9755).", "r²SCAN+rVV10 single points in our DFT code, with a search for lower electronic states, 2 runs (95 atoms): 174 to 263 s each on 8 vCPUs (AMD EPYC 9755)."]}